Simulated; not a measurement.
{"formula": "NaZnP", "space_group": "P4/nmm", "property": "point defect", "of": {"defect": "Al on Zn's site"}, "method": {"name": "DD-RSH-CAM supercell at one k-point, with the atoms held where r²SCAN left them after a search in PBEsol, and corrected for its size", "program": "VASP 6.6.1, with our DFT code for the band gap and the permittivities, and pydefect 0.10.1 for the correction", "known_error": "Seventeen donors' levels were 0.19 eV from measured ones on average, but the six deeper than 0.1 eV were 0.4 off and the worst 1.7."}, "notes": ["Charges from +1 to −1 were calculated, in a supercell of 48 atoms whose images lie 10.6 Å apart. There, at one mean-value k-point, away from Γ, VASP relaxed eight defect structures with PBEsol, and then, with r²SCAN, the best at each charge that the defect held. A relaxation stops, often at its first step in the second functional, once it is predicted to gain under 4 meV more in the first or 8 meV in the second, and that gain is counted. One that runs out of steps may have up to 50 meV left. The size correction (after Kumagai and Oba) uses a static permittivity of 10.8 to 18.2 by axis.", "Only the nearest neighbours are listed, so longer bonds may be left out.", "A shallow level's depth isn't the hybrid's own, since the model takes its mass and permittivity from the study in r²SCAN.", "The remaining notes are on the crystal's structure and ground state.", "A real form can lie above another if it is made at high pressure or temperature. DFT can also misrank two forms, as r²SCAN puts rutile above anatase, and hcp Co above bcc.", "The gap in r²SCAN is typically 20 to 30% too narrow, by our tests."], "caution": "Some of these results are doubtful; see the notes after them.", "structure": {"origin_choice": 2, "cell": {"a": 4.03, "c": 6.864}, "sites": [["Na", "2c", 0.25, 0.25, 0.3552], ["Zn", "2a", 0.75, 0.25, 0], ["P", "2c", 0.25, 0.25, 0.7886]], "relaxed_in": "r²SCAN", "starting_structure": "a calculated one from the Materials Project"}, "values": {"host_band_gap_eV": 2.15, "stable_charges": [1, 0], "transition_levels": [{"charges": "+1/0", "above_valence_band_eV": 2.14, "below_conduction_band_eV": 0.02, "kind": "shallow donor"}]}, "ground_state": {"method": "r²SCAN", "program": "our DFT code", "energy_above_hull_meV_per_atom": 21, "magnetic_order": "none"}, "notes_on_the_results": {"notes": ["VASP then ran DD-RSH-CAM on two of the defect's structures and on the perfect cell, with the atoms held. Those are the states that were stable in r²SCAN or might become so, and the hybrid hasn't tested any other charge. The valence-band top is the perfect cell's highest level, moved by r²SCAN's step from its k-point to the true top, and the gap of 2.2 eV is DD-RSH-CAM's by our DFT code. DD-RSH-CAM's share of exact exchange falls from 100% at short range to 13% at long range, which is the inverse of the crystal's electronic permittivity, and is half way between at 0.4 Å.", "As the Fermi level rises through the gap, the defect's charge goes from +1 to 0. (+1/0) is shallow: no deeper state of its electron was found, and a hydrogen-like model with a calculated band mass of 0.27 free-electron masses binds it by roughly 0.016 eV. No negative state was found to be stable in the gap.", "Counting from the valence-band top, the study from r²SCAN's energies, in HSE06's gap of 1.8 eV, has (+1/0) shallow, about 0.016 eV from the conduction-band bottom by a hydrogen-like model.", "At a charge of +1, it has 4 P at 2.40 Å and 4 Zn at 2.90 Å, where Zn had 4 P at 2.48 Å and 4 Zn at 2.85 Å.", "In DD-RSH-CAM some of the charge is in a band at a charge of 0, so that state is left out.", "At a charge of −1 the extra electrons spread widely from each of the search's usual starting structures that settled in PBEsol, whose conduction band lies too low. So three distorted starting structures were relaxed again at a k-point where that band lies 0.22 eV higher. None gave a settled structure with those electrons localised in the gap. A DX centre isn't ruled out.", "These further numbers aren't settled. A state at a charge of 0 isn't counted, since some of the charge is in a band. If it is counted, then by DD-RSH-CAM's own states, at +1 and 0, (+1/0) lies 0.19 eV below the conduction-band bottom. The energy of so spread an electron depends on the cell. At its one k-point, the perfect crystal's lowest empty level lies 0.28 eV above the conduction-band bottom, and the electron gains up to 0.25 eV by exchange with itself.", "The remaining notes are on the crystal's structure and ground state.", "The crystal lies 21 meV per atom above another structure of this formula, one built by analogy with a form of KZnP, in space group P6_3/mmc."]}, "run_times": {"this_property": ["Our DFT code, r²SCAN DFPT permittivity and Born charges with their ground state (6 atoms, 192 k-points, 1,352-point k-mesh for the density and further k-points of its own for the field's response): 76 s on 4 vCPUs (AMD EPYC).", "Our DFT code, RPA@r²SCAN dielectric matrix at one q-point with its ground state (6 atoms, 4 k-points, 1,001 empty bands, 150 eV screening cutoff): 10 s on 16 vCPUs (AMD EPYC).", "Our DFT code, DD-RSH-CAM single point (6 atoms, 128 k-points): 18 s on 16 vCPUs (AMD EPYC).", "Our DFT code, DD-RSH-CAM's screened stand-in single point with band energies (6 atoms, 128 k-points, bands at 3 k-points): 50 s on 16 vCPUs (AMD EPYC).", "Our DFT code, r²SCAN single point (6 atoms, 96 k-points): 4 s on 4 vCPUs (AMD EPYC).", "Our DFT code, HSE06 single point with band energies (6 atoms, 128 k-points, bands at 3 k-points): 28 s on 16 vCPUs (AMD EPYC).", "Our DFT code, r²SCAN single point with band energies (6 atoms, 245 k-points, bands at 4 k-points): 4 s on 4 vCPUs (AMD EPYC).", "Our DFT code, r²SCAN DFPT Γ-point phonons, permittivity and Born charges with their ground state (6 atoms, 192 k-points, 1,352-point k-mesh for the density and further k-points of its own for the field's response): 36 s on 16 vCPUs (Intel Xeon).", "pydefect, finite-size charge corrections, 8 runs: 2 to 3 s each on 4 vCPUs, summing to 23 s.", "Its runs, timed or not, include those on the perfect crystal, and the semilocal search for the defect's structures."]}}